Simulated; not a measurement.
{"formula": "CaCo2As2", "space_group": "I4/mmm", "property": "magnetic ground state among collinear orders", "method": {"name": "r²SCAN", "program": "dft", "known_error": "On metals of V to Ni other than oxides and halides in our tests, it told rightly whether a magnet has a net moment or is an antiferromagnet in 82 of 96, made strong magnets' net moments 14% too large on average, and gave moments to 13 of 22 that have no magnetic order."}, "notes": ["The moments are spins alone, and a site's is that within a sphere whose radius is about 0.4 of its atom's shortest bond.", "The polarisation is averaged over about 0.1 eV.", "Moments that are too large can reverse the polarisation's sign, as they do in iron.", "r²SCAN puts the magnetic metals Cr, Fe and Co too low in energy beside many of their compounds, so one that has been made can seem unstable, most of all where that element is among its competing phases.", "In our tests r²SCAN made most magnetic metals' net moments too large, a few by over half. A weak moment can be several times too large, and even a large one may not be real."], "caution": "Some of these results are doubtful; see the notes after them.", "structure": {"cell": {"a": 4.009, "c": 10.078}, "sites": [["Ca", "2a", 0, 0, 0], ["Co", "4d", 0, 0.5, 0.25], ["As", "4e", 0, 0, 0.3637]], "relaxed_in": "r²SCAN", "starting_structure": "a calculated one from the Materials Project"}, "values": {"magnetic_order": "ferromagnetic", "kind_of_order_is_decided_in_this_method": true, "net_moment_μB_per_formula_unit": 1.66, "magnetisation_T": 0.24, "site_moments_μB": {"Co": 0.86}, "spin_polarisation_at_fermi_level_percent": 16, "list_of_orders": [{"order": "parallel spins", "energy_meV_per_magnetic_atom": 0}, {"order": "spins opposed in none of the Co–Co pairs at 2.83 Å and all at 5.04 Å", "energy_meV_per_magnetic_atom": 9.9}, {"order": "spins opposed in 1/4 of the Co–Co pairs at 2.83 Å and none at 5.04 Å", "energy_meV_per_magnetic_atom": 41}, {"order": "spins opposed in half of the Co–Co pairs at 2.83 Å and none at 5.04 Å", "energy_meV_per_magnetic_atom": 60}, {"order": "spins opposed in all of the Co–Co pairs at 2.83 Å and all at 5.04 Å (0.7 μB on Co)", "energy_meV_per_magnetic_atom": 140}]}, "measured": ["The measured magnetic order is antiferromagnetic, in a collinear A-type pattern, by magnetisation measurements, on single crystals of CaCo₁.₈₆As₂ (quoted by Dhaka et al., arXiv:2107.04961, 2021).", "A real order can be non-collinear, or repeat over a longer distance than any of the few arrangements that are calculated.", "Measured: ordered moment 0.37 μB (for Co, 10 K, saturation magnetisation)."], "ground_state": {"method": "r²SCAN", "program": "dft", "energy_above_hull_meV_per_atom": 1}, "notes_on_the_results": {"notes": ["By their coarse meshes of k-points, the list's energies can be several meV off.", "This is the lowest state found from ten collinear starts. The list's distances and energies, per Co, are from rougher runs with fewer k-points, on the structure relaxed from parallel spins. With the full k-points, and relaxed only where that promised a gain, the best other state lies 9.6 meV per Co higher. The list leaves out further states, from +61 up."]}}